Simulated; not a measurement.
{"formula": "Ga3Sn", "space_group": "Cmcm", "property": "electric field gradients and quadrupole couplings", "method": {"name": "r²SCAN", "program": "dft", "known_error": "In our tests on 74 crystals, 83 quadrupole couplings of various elements lay typically 10% from the measured ones, and within 25% four times in five, though small ones can be far off."}, "notes": ["The gradients are for atoms at rest. Vzz is the tensor's principal value of largest size. A coupling is the size of eQVzz/h, for the isotope's tabulated quadrupole moment Q (Stone, IAEA, INDC(NDS)-0833, 2021). A site's number counts its element's sites in the structure's order.", "Spin–orbit coupling is left out, which can move the gradients at and beside Sn. In our tests it moved some heavy elements' by next to nothing, and Bi's in Bi₂Se₃ by over half.", "The remaining notes are on the crystal's structure and ground state.", "r²SCAN puts grey tin, the reference for Sn, about 0.1 eV per atom too far below white tin, the metal (against the real difference in Mehl et al., arXiv:2010.07168). So a metal's formation energy can be about 0.1 eV too high for each Sn atom, as our fit to measured intermetallics also finds, with a wide scatter. That changes its energy above the hull only where elemental Sn is a competing phase."], "caution": "Some of these results are doubtful; see the notes after them.", "values": {"sites": {"Ga1": {"Vzz_1e21_V_per_m2": 2.46, "asymmetry": 0.08, "Vzz_axis": "along a", "isotope": "69Ga", "quadrupole_coupling_size_MHz": 10.2, "highest_NQR_line_MHz": 5.08}, "Ga2": {"Vzz_1e21_V_per_m2": -2.18, "asymmetry": 0.72, "Vzz_axis": "towards a neighbouring Ga", "isotope": "69Ga", "quadrupole_coupling_size_MHz": 9.0, "highest_NQR_line_MHz": 4.87}, "Sn": {"Vzz_1e21_V_per_m2": 1.87, "asymmetry": 0.39}}}, "structure": {"cell": {"a": 5.224, "b": 10.77, "c": 5.834}, "sites": [["Ga", "4c", 0, 0.1595, 0.25], ["Ga", "8f", 0, 0.3765, 0.5158], ["Sn", "4c", 0, 0.8848, 0.25]], "relaxed_in": "r²SCAN", "starting_structure": "a calculated one from the Alexandria database"}, "ground_state": {"method": "r²SCAN", "program": "dft", "energy_above_hull_meV_per_atom": 153, "magnetic_order": "none"}, "notes_on_the_results": {"notes": ["By Löwdin's projections, Ga1's p orbital along the axis of Vzz holds 0.59 electrons, and the two across it 0.65 each on average; Ga2's p orbital along the axis of Vzz holds 0.64 electrons, and the two across it 0.60 each on average. These counts move charge from anions to cations, so they compare only between sites with like neighbours, and to about 0.03 electron. In our tests an imbalance of under 0.2 electron followed the gradient poorly.", "At Sn, a coarser mesh of k-points may change the gradient by up to a quarter, or by 0.04 × 10²¹ V/m² where it is small."]}, "run_times": {"this_property": ["r²SCAN single point with electric field gradients, 2 runs (8 atoms): 13 s (1,152 k-points) and 19 s (2,640 k-points) on 16 vCPUs (AMD EPYC).", "r²SCAN single point (8 atoms, 560 k-points): 28 s on 4 vCPUs (AMD EPYC).", "Together these used 10 vCPU-minutes."]}}